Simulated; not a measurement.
{"formula": "Sc11Ni4Cu9", "space_group": "Cmmm", "property": "Bader charges", "method": {"name": "r²SCAN, with Bader's analysis of the density", "program": "our DFT code", "known_error": "In our tests on over 100 crystals, our DFT code's and VASP's mean charges of an element differed by 0.01 e in the median, and by about 0.3 e at most, in perchlorates, where our DFT code's match a calculation with all the electrons."}, "notes": ["Sites are numbered by element in the order of the structure's list, and are given only where an element's atoms differ by 0.05 e or more.", "A Bader charge is not an oxidation state: in a salt it's usually smaller, and in an alloy it also counts how the atoms share the space.", "Our own script averages the atoms' charges, and gives any maximum of the density on a bond between two like atoms of a non-metal or metalloid to those atoms.", "Electrons between the atoms, as in an electride, count as an atom's unless the density has a maximum there."], "structure": {"cell": {"a": 12.737, "b": 18.939, "c": 3.234}, "sites": [["Sc", "2a", 0, 0, 0], ["Sc", "4g", 0.2752, 0, 0], ["Sc", "4i", 0, 0.1711, 0], ["Sc", "4i", 0, 0.3658, 0], ["Sc", "8p", 0.2435, 0.1698, 0], ["Ni", "8q", 0.1487, 0.4071, 0.5], ["Cu", "2c", 0.5, 0, 0.5], ["Cu", "8q", 0.1067, 0.266, 0.5], ["Cu", "8q", 0.1325, 0.0771, 0.5]], "relaxed_in": "r²SCAN", "starting_structure": "a calculated one from the Alexandria database"}, "values": {"mean_charges_e": {"Sc": 1.48, "Ni": -1.33, "Cu": -1.22}, "charges_of_unlike_sites_e": {"Sc1": 1.49, "Sc2": 1.5, "Sc3": 1.47, "Sc4": 1.53, "Sc5": 1.45, "Cu1": -0.43, "Cu2": -1.3, "Cu3": -1.34}, "mean_basin_volumes_Å3": {"Sc": 11.4, "Ni": 18.7, "Cu": 21.1}}, "ground_state": {"method": "r²SCAN", "program": "our DFT code", "energy_above_hull_meV_per_atom": 37, "magnetic_order": "none"}, "run_times": {"this_property": ["Our DFT code, r²SCAN single point with Bader charges (24 atoms, 240 k-points): 40 s on 16 vCPUs (AMD EPYC)."]}}